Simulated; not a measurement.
{"title": "A matched pair for the selective deposition of Mo: MoCl₅, with hexyne as the inhibitor, on oxidised W and on SiO₂", "precursor": "MoCl₅ [molybdenum pentachloride]", "inhibitor": "hexyne [3-hexyne]", "co-reactant": "H₂ [hydrogen]", "series": ["Selective deposition: MoCl₅ [molybdenum pentachloride], after hexyne [3-hexyne], on two surfaces. The first is each member in turn, and the second is amorphous SiO₂ with 4.1 OH per nm²", "Selective deposition: MoCl₅ [molybdenum pentachloride], after each inhibitor, on two surfaces. The first is amorphous WO₃ with 4.1 OH per nm² (a model of tungsten's native oxide), and the second is amorphous SiO₂ with 4.1 OH per nm²"], "method": "Plane-wave PAW DFT, on periodic slabs. Learned potentials quenched any glass and proposed the poses and paths, and r²SCAN+rVV10 refined the lowest, so it gives the structures, bond lengths and charges. The other functionals' energies are single points on those structures, with hybrids only where the slab has a gap. A lower pose or path may exist, and only a few sorts of first reaction were searched. On a layer those were up to three sorts at what is left of the surface, and one attack on the inhibitor.", "known_errors": "Such calculations failed our test of whether they predict a measured selectivity. A kinetic rule, which we fixed beforehand, turned their energies into a call of growth on one surface, on the other, or with no selectivity. It was right for 22 of 50 published cases (44%), where always saying “no selectivity” is right for 25. Of the 25 selective cases it got 6 and had 3 backwards, and it called 9 of the other 25 selective. Where all the functionals agreed it was right for 19 of 38. On 24 further cases it got 11, as does that same guess. This tests the slabs, the energies and that rule together, and says nothing of any one energy's accuracy. The simpler comparisons of rates that are given here weren't tested themselves, and neither they nor the methods' agreement should be read as a forecast of whether or where a film grows. Each surface is one small, ideal patch, which is taken to stay as it is. A rate is that of the most reactive site that was found, however scarce, so a face with few such sites can seem as reactive as one with many. Steps, grain boundaries, dirt, later reactions, the precursor's decomposition in the gas and the growth of nuclei are left out, so a ratio of first steps' rates isn't a film's selectivity. This method's transition states missed our check against measurements: r²SCAN+rVV10 put 18 of 19, mostly of small molecules on silicon and metals, lower against the gas than experiments do, and was off by 0.38 eV on average (76% of their mean size, or 3.7 decades in a rate at 250 °C), and rev-vdW-DF2 by 0.30 eV (59%). A second check judged r²SCAN+rVV10's mean errors by pass marks that we fixed beforehand. Its measurements are mostly of small molecules, and its desorptions mostly of weakly bound ones, near 200 K. The 55 free-energy barriers to desorption from metals were 22% off, mostly too high, which passes, but is no better than guessing one value for all (rev-vdW-DF2 was 30% off, mostly too low, and misses). Without Au and Ag r²SCAN+rVV10's error is 32%, which would miss. The 31 on bare oxides and graphite were 18% off, which passes (rev-vdW-DF2 was 29% off, and misses). The 20 prefactors of desorption were 1.5 decades off, mostly too high, which only just passes, but is no better than guessing one value for all. The 16 free-energy barriers to a first reaction on metals were 26% off, mostly too low, which misses (rev-vdW-DF2 was 26% off, mostly too low, and misses). The 14 free-energy barriers to a layer's decomposition on metals were 51% off, mostly too high, which misses, and is no better than guessing one value for all (rev-vdW-DF2 was 50% off, and misses). The worst was four times too high, in a perfect layer that left its fragments no free site, and 3 more layers gave no value. The 10 chances that a precursor reacts at a collision were 4.2 decades off, too high in 8, which misses, and is no better than guessing one value for all (rev-vdW-DF2 was 4.0 decades off, too high in 8, and misses). About half of those references are our estimates from the dose that saturates a face, whereas the calculation is for its best site. The 12 chances that H₂ or CH₄ reacts at a collision with a metal were 1.6 decades off, too high in 12, which passes (rev-vdW-DF2 was 1.0 decades off, too high in 10, and passes). The 43 full layers' densities were 27% off, which misses. On metals the outcome was right for 42 of 43 molecules that react on heating, and 18 of 27 that leave whole, which misses. Another 5 of its slowest cases hadn't ended. No rate was checked for a precursor of Mo, Ru or Hf, on a native oxide, or for any precursor on a layer. The SiO₂ slab isn't in its lowest form. The values here count from the slab as it was prepared, unless they say otherwise.", "definitions": "Energies are electronic ones, in eV, with no zero-point term. A binding energy, a top and a reaction energy count from the surface and the molecule apart, and are negative where they lie lower. A reaction's top is its highest saddle, or what stands in for one, and its products may lie higher still. Its barrier is that top above the whole molecule's bound state, as it's given. No barrier was searched between that state and the gas or a path's start, so the desorption barrier is taken as the binding's size. A reaction's values are those of the site where its path was followed, and its product may lie lower at another. A table of the fastest reaction's rates takes each method's own fastest at each temperature. But on a layer each reaction's way in from the gas was followed too, and gives the top where it's the harder step. A layer's loss counts from the intact layer, with any co-reactant apart. It's that of one of the better-held molecules, so a weaker one may go sooner, and the last ones later. A method that has no value for it is given r²SCAN+rVV10's in the fates. Those and the uptakes are a freshly dosed layer's, before any co-reactant. A star marks what is bound to the surface, and ·H a molecule or ligand that has taken up a hydrogen.", "rates": {"about": "Rates are by transition-state theory, from each named method's energies on r²SCAN+rVV10's structures, with a value for each temperature. The spread is the range of the methods' logarithms. rev-vdW-DF2 and optB88-vdW are close kin, so their agreement shows little. Gases are ideal, with their translation, rigid rotation, symmetry number and spin. Calculated vibrations are r²SCAN+rVV10's harmonic ones, of the whole molecule and of the surface's light atoms that it engages. A small imaginary one counts as real, and any under 50 cm⁻¹ is raised to that. Vibrations from the clean face are r²SCAN+rVV10's harmonic ones for the same sort of state without the inhibitor, so they leave out any entropy that crowding takes. Estimated vibrations come from a rule of ours, which turns a gas's rigid motions into soft vibrations and is fitted to calculated ones, so their prefactors are only typical ones. On 919 calculated states, most of them outside that fit, it misses the free energy's thermal part by 12% on average (about 13-fold in a rate at 280 °C), and by far more with bulky ligands, so it's shifted to match a like calculated state where there is one. Every site is taken to cover 0.2 nm², to match the calculated one, to ignore its neighbours and to trap each molecule that strikes it while it's empty. Desorption follows from that by detailed balance. “At once” marks a constant over kT/h, about 10¹³ s⁻¹, where this theory fails and no spread is given. A reaction's rate is how fast an unreacted site is converted for good, if that were its only reaction. A product can fall back until its by-product leaves, or until a further step uses it up, which is assumed to take a second. Only the time that a site spends unreacted is counted, so a rate can exceed that step's. A layer's group that leaves as a molecule counts as lost only once it's in the gas. The rate includes the wait for a molecule, so it can't exceed the collisions, and methods that all reach that limit may still differ on the barrier. Tunnelling, other conformers and a weakly bound molecule's free gliding are left out, so the spread isn't the whole error. These are single steps on an ideal face, and not rates of growth.", "celsius": [250, 400, 550], "pressures_Pa": {"precursor": 10, "inhibitor": 100, "co-reactant": 100}}, "surfaces": {"oxidised W": {"is": "amorphous WO₃ with 4.1 OH per nm² (a model of tungsten's native oxide)", "note": "This is one patch of 1.5 nm² of one glass, whose sites differ from each other and from other patches'. All of its W is W(VI), where a real native oxide has lower oxides and the metal beneath it, which can take or give electrons.", "slab's_band_edges_from_the_vacuum_eV": {"r²SCAN+rVV10": {"highest_filled": -8.19, "lowest_empty": -5.36}, "HSE06-D3(BJ)": {"highest_filled": -8.97, "lowest_empty": -5.14}}}, "SiO₂": {"is": "amorphous SiO₂ with 4.1 OH per nm²", "note": "This is one patch of 1.5 nm² of one glass, whose sites differ from each other and from other patches'. It has strained small rings, and hollows about 5 Å deep.", "slab's_band_edges_from_the_vacuum_eV": {"r²SCAN+rVV10": {"highest_filled": -8.15, "lowest_empty": -1.93}, "HSE06-D3(BJ)": {"highest_filled": -9.09, "lowest_empty": -1.75}}}}, "precursor_on_the_clean_surfaces": {"oxidised W": {"doubts": ["Some of these results are doubtful; see the notes after them."], "whole_molecule": {"shortest_distances_Å": {"its Mo to the face's O": 1.78, "its Cl to the face's W": 2.46, "its Cl to the face's H": 2.29}, "its_most_stretched_bond": "Mo–Cl, by 17%", "bader_charge_of_the_bound_molecule_e": -0.25, "binding_energy_eV": {"r²SCAN+rVV10": -1.43, "rev-vdW-DF2": -1.2, "optB88-vdW": -1.45, "HSE06-D3(BJ)": -1.47, "spread": "0.27 eV (19%)"}, "vibrations": "calculated", "desorption": {"log10_prefactor_per_second_at_400_C": 17.9, "log10_rate_constant_per_second": {"r²SCAN+rVV10": [5.4, 8.2, 9.9], "rev-vdW-DF2": [7.6, 9.9, 11.4], "optB88-vdW": [5.3, 8.1, 9.9], "HSE06-D3(BJ)": [5.1, 7.9, 9.7], "spread": [2.5, 2.0, 1.7]}}}, "fastest_reaction_by_r²SCAN+rVV10_at_400_C": {"equation": "O–H* + MoCl₅ → O–MoCl₄* + HCl", "doubts": ["Some of these results are doubtful; see the notes after them."], "sort": "exchange of its Cl with the face's O–H", "lengths_at_its_top_Å": {"O–H, parting": 2.55, "H–Cl, forming": 1.3, "Mo–O, forming": 1.98}, "reaction_energy_with_the_by_product_in_the_gas_eV": {"r²SCAN+rVV10": 0.18, "rev-vdW-DF2": 0.22, "optB88-vdW": 0.02, "HSE06-D3(BJ)": 0.13, "spread": "0.20 eV (111%)"}, "the_same_with_the_product_settled_to_a_lower_form_which_the_rates_do_not_use_eV": {"r²SCAN+rVV10": -0.74, "rev-vdW-DF2": -0.64, "optB88-vdW": -0.85, "HSE06-D3(BJ)": -0.67, "spread": "0.21 eV (28%)"}, "desorption_barrier_of_the_by_product_eV": {"r²SCAN+rVV10": 0.39, "rev-vdW-DF2": 0.34, "optB88-vdW": 0.4, "HSE06-D3(BJ)": 0.41, "spread": "0.07 eV (18%)"}, "vibrations": "calculated", "log10_prefactor_per_second_at_400_C": 13.8, "notes_on_the_results": {"doubts": ["Another proposed path, which might be lower, came to nothing in DFT."]}}, "other_reactions": [{"equation": "MoCl₅ → MoCl₄* + Cl*", "doubts": ["Some of these results are doubtful; see the notes after them."], "r²SCAN+rVV10": {"reaction_energy_eV": -1.09}, "notes_on_the_results": {"doubts": ["At 400 °C its product mostly falls back.", "Its saddle is very loose, or another motion's."]}}], "notes_on_the_results": {"doubts": ["D3's coefficients for W switch near these structures, by a step of about 0.13 eV for each such atom, so HSE06-D3(BJ)'s values are less sure."]}}, "SiO₂": {"whole_molecule": {"shortest_distances_Å": {"its Mo to the face's O": 2.28, "its Cl to the face's H": 2.11}, "bader_charge_of_the_bound_molecule_e": -0.04, "binding_energy_eV": {"r²SCAN+rVV10": -1.08, "rev-vdW-DF2": -0.9, "optB88-vdW": -1.18, "HSE06-D3(BJ)": -1.15, "spread": "0.28 eV (26%)"}, "vibrations": "calculated", "desorption": {"log10_prefactor_per_second_at_400_C": 17.6, "log10_rate_constant_per_second": {"r²SCAN+rVV10": [8.3, 10.4, 11.7], "rev-vdW-DF2": [10.0, 11.7, 12.8], "optB88-vdW": [7.4, 9.7, 11.1], "HSE06-D3(BJ)": [7.6, 9.9, 11.3], "spread": [2.6, 2.0, 1.7]}}}, "fastest_reaction_by_r²SCAN+rVV10_at_400_C": {"equation": "O–H* + MoCl₅ → O–MoCl₄* + HCl", "doubts": ["Some of these results are doubtful; see the notes after them."], "sort": "exchange of its Cl with the face's O–H", "lengths_at_its_top_Å": {"O–H, parting": 1.83, "H–Cl, forming": 1.31, "Mo–O, forming": 1.96}, "reaction_energy_with_the_by_product_in_the_gas_eV": {"r²SCAN+rVV10": -0.2, "rev-vdW-DF2": -0.15, "optB88-vdW": -0.4, "HSE06-D3(BJ)": -0.35, "spread": "0.25 eV (125%)"}, "the_same_with_the_product_settled_to_a_lower_form_which_the_rates_do_not_use_eV": {"r²SCAN+rVV10": -0.67, "rev-vdW-DF2": -0.5, "optB88-vdW": -0.65, "HSE06-D3(BJ)": -0.72, "spread": "0.22 eV (33%)"}, "desorption_barrier_of_the_by_product_eV": {"r²SCAN+rVV10": 0.34, "rev-vdW-DF2": 0.31, "optB88-vdW": 0.4, "HSE06-D3(BJ)": 0.37, "spread": "0.09 eV (26%)"}, "vibrations": "calculated", "log10_prefactor_per_second_at_400_C": 13.3, "notes_on_the_results": {"doubts": ["Another proposed path, which might be lower, came to nothing in DFT."]}}, "other_reactions": [{"equation": "MoCl₅ → MoCl₄* + Cl*", "no_result": "DFT followed it, but its top, its product or its rate was unsound, so its values are left out. As calculated it wasn't clearly faster than those that are given, though it might be."}]}}, "inhibitor_on_the_clean_surfaces": {"oxidised W": {"doubts": ["Some of these results are doubtful; see the notes after them."], "whole_molecule": {"shortest_distances_Å": {"its C to the face's H": 2.06}, "bader_charge_of_the_bound_molecule_e": 0.1, "binding_energy_eV": {"r²SCAN+rVV10": -0.91, "rev-vdW-DF2": -0.83, "optB88-vdW": -1.04, "HSE06-D3(BJ)": -0.84, "ωB97M-V": -0.9, "spread": "0.21 eV (23%)"}, "vibrations": "calculated", "desorption": {"log10_prefactor_per_second_at_400_C": 16.7, "log10_rate_constant_per_second": {"r²SCAN+rVV10": [9.3, 11.0, 12.0], "rev-vdW-DF2": [10.0, 11.5, 12.5], "optB88-vdW": [8.0, 10.0, 11.2], "HSE06-D3(BJ)": [10.0, 11.5, 12.4], "ωB97M-V": [9.4, 11.0, 12.0], "spread": [2.0, 1.5, 1.3]}}}, "fastest_reaction_by_r²SCAN+rVV10_at_400_C": {"equation": "O–H* + hexyne → O–(hexyne·H)*", "doubts": ["Some of these results are doubtful; see the notes after them."], "sort": "addition of the face's O–H across its C≡C bond", "lengths_at_its_top_Å": {"O–H, parting": 1.81, "H–C, forming": 1.15, "C–O, forming": 2.92}, "bader_charge_of_the_gas's_atoms_at_its_end_e": 0.74, "reaction_energy_eV": {"r²SCAN+rVV10": -1.81, "rev-vdW-DF2": -1.7, "optB88-vdW": -1.86, "HSE06-D3(BJ)": -1.91, "spread": "0.21 eV (12%)"}, "vibrations": "calculated", "log10_prefactor_per_second_at_400_C": 12.2, "notes_on_the_results": {"doubts": ["By r²SCAN+rVV10 at 400 °C its product mostly falls back, so its rate rests on the assumed further step, and would be higher if that is quicker.", "Its reaction energy is that of a lower form of the product, to which no way was calculated."]}}, "other_reactions": [{"equation": "hexyne → C₆H₉* + H*, by C–H scission", "doubts": ["Some of these results are doubtful; see the notes after them."], "r²SCAN+rVV10": {"reaction_energy_eV": 0.55}, "notes_on_the_results": {"doubts": ["At 400 °C its product mostly falls back.", "The total spin changes on its way, and that crossing wasn't calculated.", "A path with a saddle 0.18 eV lower was passed over, for its poorer product or its other stages."]}}], "notes_on_the_results": {"doubts": ["D3's coefficients for W switch near these structures, by a step of about 0.13 eV for each such atom, so HSE06-D3(BJ)'s values are less sure."]}}}, "inhibitor_layers": {"oxidised W": {"form": "a layer of C₆H₁₁ from hexyne, held by C–O bonds, in place of some of the face's H (hexyne + H* → C₆H₁₁*)", "doubts": ["Some of these results are doubtful; see the notes after them."], "bonds_to_the_face": {"C–O": {"for_each_molecule": 1.0, "mean_Å": 1.37}}, "share_of_the_face_hidden_from_above": 0.85, "widest_opening_from_above_Å": 2.6, "face's_protons_left_in_the_cell": {"O–H": 2}, "energy_of_adding_the_first_eV": {"r²SCAN+rVV10": -1.87, "rev-vdW-DF2": -1.75, "optB88-vdW": -1.94, "HSE06-D3(BJ)": -1.93, "spread": "0.19 eV (10%)"}, "loss_by_heat": {"equation": "C₆H₁₁O* + H* → C₆H₁₂O", "doubts": ["The C₆H₁₂O that leaves is the enol. The ketone wasn't searched, and may leave sooner.", "Some of these results are doubtful; see the notes after them."], "reaction_energy_with_the_by_product_in_the_gas_eV": {"r²SCAN+rVV10": 2.13, "rev-vdW-DF2": 1.84, "optB88-vdW": 2.2, "HSE06-D3(BJ)": 1.71, "spread": "0.49 eV (23%)"}, "vibrations": "calculated", "log10_rate_per_molecule_per_second": {"r²SCAN+rVV10": [-4.2, -0.5, 1.9], "rev-vdW-DF2": [-3.0, 0.4], "optB88-vdW": [-3.2, 0.3, 2.6], "HSE06-D3(BJ)": [-4.9, -1.0, 1.5]}, "notes_on_the_results": {"doubts": ["D3's coefficients for W switch near these structures, by a step of about 0.13 eV for each such atom, so HSE06-D3(BJ)'s values are less sure.", "The step C₆H₁₁O* + H* → C₆H₁₂O uses up a cell's 2 remaining acidic H, so by itself it can take at most 2 of its 4 molecules, and only thins the layer.", "The layer is crowded, in that its weakest molecule gains 0.4 eV less than a lone one in r²SCAN+rVV10. Any one molecule's loss can relieve that, so a fast loss may only thin the layer."]}}, "loss_by_H₂": {"equation": "C₆H₁₁O* + H₂ → C₆H₁₂O + H*", "doubts": ["The C₆H₁₂O that leaves is the enol. The ketone wasn't searched, and may leave sooner.", "Some of these results are doubtful; see the notes after them."], "reaction_energy_with_the_by_product_in_the_gas_eV": {"r²SCAN+rVV10": 1.61, "rev-vdW-DF2": 1.51, "optB88-vdW": 1.84, "HSE06-D3(BJ)": 1.43, "spread": "0.41 eV (25%)"}, "vibrations": "calculated", "log10_rate_per_molecule_per_second": {"r²SCAN+rVV10": [-18.6, -13.7, -10.5], "rev-vdW-DF2": [-18.3, -13.4, -10.3], "optB88-vdW": [-18.8, -13.8, -10.6], "HSE06-D3(BJ)": [-18.2, -13.3, -10.2], "spread": [0.6, 0.5, 0.4]}, "notes_on_the_results": {"doubts": ["D3's coefficients for W switch near these structures, by a step of about 0.13 eV for each such atom, so HSE06-D3(BJ)'s values are less sure.", "The layer is crowded, in that its weakest molecule gains 0.4 eV less than a lone one in r²SCAN+rVV10. Any one molecule's loss can relieve that, so a fast loss may only thin the layer."]}}, "notes_on_the_results": {"doubts": ["D3's coefficients for W switch near these structures, by a step of about 0.13 eV for each such atom, so HSE06-D3(BJ)'s values are less sure."]}}, "SiO₂": {"form": "a layer of C₆H₁₁ from hexyne, held by C–O bonds, in place of some of the face's H (hexyne + H* → C₆H₁₁*)", "doubts": ["Some of these results are doubtful; see the notes after them."], "molecules_in_the_cell": 5, "molecules_per_nm2": 3.4, "height_Å": 4.4, "bonds_to_the_face": {"C–O": {"for_each_molecule": 1.0, "mean_Å": 1.39}}, "share_of_the_face_hidden_from_above": 0.94, "widest_opening_from_above_Å": 1.2, "widest_opening_with_one_missing_Å": 4.1, "face's_protons_left_in_the_cell": {"O–H": 1}, "energy_of_adding_the_first_eV": {"r²SCAN+rVV10": -1.68, "rev-vdW-DF2": -1.61, "optB88-vdW": -1.79, "HSE06-D3(BJ)": -1.78, "ωB97M-V": -1.64, "spread": "0.18 eV (11%)"}, "notes_on_the_results": {"doubts": ["By r²SCAN+rVV10 this form wouldn't be taken up in 100 s at 100 Pa and then stay for a second, between 100 and 300 °C, so the layer may not form.", "The layer with a hole lies 0.3 eV above the best packing of as many molecules, and one of its face's atoms is 1.6 Å from its place on the clean face. So the hole may be more reactive than a site that was never filled."]}}}, "precursor_on_a_full_layer": {"oxidised W": {"note": "These take the layer as given, though r²SCAN+rVV10 doesn't show it to stay at 400 or 550 °C.", "doubts": ["Some of these results are doubtful; see the notes after them."], "whole_molecule": {"shortest_distances_Å": {"its Cl to an inhibitor's H": 2.62}, "height_of_its_Mo_above_the_undisturbed_layer's_highest_heavy_atom_Å": 0.3, "bader_charge_of_the_bound_molecule_e": -0.21, "binding_energy_eV": {"r²SCAN+rVV10": -0.77, "rev-vdW-DF2": -0.67, "optB88-vdW": -0.96, "HSE06-D3(BJ)": -0.86, "spread": "0.29 eV (38%)"}, "vibrations": "estimated", "desorption": {"log10_prefactor_per_second_at_400_C": 16.5, "log10_rate_constant_per_second": {"r²SCAN+rVV10": [10.5, 11.9, 12.7], "rev-vdW-DF2": [11.5, 12.6, "at once"], "optB88-vdW": [8.7, 10.5, 11.6], "HSE06-D3(BJ)": [9.6, 11.2, 12.1], "spread": [2.8, 2.1, null]}}}, "notes_on_the_results": {"doubts": ["D3's coefficients for W switch near these structures, by a step of about 0.14 eV for each such atom, so HSE06-D3(BJ)'s values are less sure."]}}, "SiO₂": "It wasn't calculated, since this layer isn't shown to stay at any of these temperatures, by any of the methods."}, "precursor_on_a_layer_with_one_molecule_missing": {"oxidised W": {"note": "These take the layer as given, though r²SCAN+rVV10 doesn't show it to stay at 400 or 550 °C.", "doubts": ["Some of these results are doubtful; see the notes after them."], "whole_molecule": {"shortest_distances_Å": {"its Mo to the face's O": 2.35}, "height_of_its_Mo_above_the_undisturbed_layer's_highest_heavy_atom_Å": -2.0, "bader_charge_of_the_bound_molecule_e": -0.1, "binding_energy_eV": {"r²SCAN+rVV10": -0.93, "rev-vdW-DF2": -0.7, "optB88-vdW": -1.04, "HSE06-D3(BJ)": -0.98, "spread": "0.34 eV (37%)"}, "vibrations": "estimated", "desorption": {"log10_prefactor_per_second_at_400_C": 18.1, "log10_rate_constant_per_second": {"r²SCAN+rVV10": [9.9, 11.8, 12.9], "rev-vdW-DF2": [12.2, "at once", "at once"], "optB88-vdW": [8.8, 10.9, 12.2], "HSE06-D3(BJ)": [9.4, 11.4, 12.6], "spread": [3.4, null, null]}}}, "other_reactions": [{"equation": "MoCl₅ → MoCl₄* + Cl*", "r²SCAN+rVV10": {"reaction_energy_eV": -1.09}, "notes_on_the_results": {"doubts": ["At 400 °C its product mostly falls back."]}}], "notes_on_the_results": {"doubts": ["D3's coefficients for W switch near these structures, by a step of about 0.13 eV for each such atom, so HSE06-D3(BJ)'s values are less sure."]}}, "SiO₂": "It wasn't calculated, since this layer isn't shown to stay at any of these temperatures, by any of the methods."}, "comparison": {"about": "These are calculated steps on ideal slabs, and no forecast of whether or where a film grows, even where the methods agree. A rule that we built on such steps called 22 of 50 published cases of selective deposition rightly (44%), where always saying “no selectivity” gets 25. What follows comes from the same states as the rates above. The precursor's uptake is how often an empty site gains it for at least a second. Where the bound molecule stays that long, every collision is assumed to count, less any that a calculated saddle before that state turns back. Otherwise it's the collisions times the chance of its likeliest reaction that leaves its central atom there. It has a range where a product can fall back or carry that atom off, or where the whole molecule, if it ignored its neighbours, would fill most sites but leaves within a second, as the further step that uses that state up takes a second or no time. Where r²SCAN+rVV10 has a by-product leave within that second, its calculated exit is the further step, and gives no range. By our own criterion the inhibitor stays where a lone molecule takes the layer's form within 100 s at 100 Pa, and then can't return to the gas within a second. A form that loses an H to a metal, or an acidic one to a bare metallic nitride's N or a metal's adsorbed O (whose hop to the metal is assumed), stays instead unless it's over 0.2 eV uphill in free energy, with that H adsorbed or gone as H₂ at 0.1 Pa, and always where we lack the H's energy. The layer is then taken to be complete, unless heat removes one of its molecules, or takes one over the top of a scission on a metal (other than a β hydrogen's), within a second, which may only thin it, and the precursor then has no rate. Nor has it where a form that wouldn't last crosses such a top, or loses one of two fragments other than H, sooner than it returns to the gas. Otherwise, where no form stays the surface is taken to be clean, though a few molecules may still break there, and where only another form does, whose layer wasn't calculated, the precursor has no rate. A layer is full by our own cut-off on what a further molecule gains, and a missing molecule's site is as it was before the inhibitor came. Further bonds, cross-links and reactions of a molecule's leftover ligands are left out, and only a few sorts of loss were searched. A form that has given off a by-product is assumed not to return, though on a hydroxylated oxide it might, by taking a neighbouring OH's proton.", "the_inhibitor's_fate": {"oxidised W": {"r²SCAN+rVV10": ["stays", "doesn't stay but may change the face", "doesn't stay but may change the face"], "rev-vdW-DF2": ["stays but may not fill its layer", "doesn't stay but may change the face", "doesn't stay but may change the face"], "optB88-vdW": ["stays", "doesn't stay but may change the face", "doesn't stay but may change the face"], "HSE06-D3(BJ)": ["stays", "stays but may not fill its layer", "doesn't stay but may change the face"]}, "SiO₂": {"r²SCAN+rVV10": ["reacts too slowly to stay", "reacts too slowly to stay", "doesn't stay"], "rev-vdW-DF2": ["reacts too slowly to stay", "reacts too slowly to stay", "doesn't stay"], "optB88-vdW": ["reacts too slowly to stay", "reacts too slowly to stay", "doesn't stay"], "HSE06-D3(BJ)": ["reacts too slowly to stay", "reacts too slowly to stay", "reacts too slowly to stay"], "ωB97M-V": ["reacts too slowly to stay", "reacts too slowly to stay", "reacts too slowly to stay"]}}, "log10_of_the_precursor's_uptake_on_oxidised W_over_that_on_SiO₂": {"without the inhibitor": {"r²SCAN+rVV10": ["-2.5 to 1.0", "-1.7 to 1.6", "-1.3 to 1.6"], "rev-vdW-DF2": ["-2.3 to 1.5", "-1.6 to 1.4", "-1.3 to 1.2"], "optB88-vdW": ["-1.9 to 0.0", "-1.8 to 0.4", "-1.5 to 0.7"], "HSE06-D3(BJ)": ["-2.7 to 0.3", "-2.0 to 1.1", "-1.6 to 1.6"], "spread": [1.5, 1.2, 0.9]}}, "at_400_C": {"the inhibitor": "By r²SCAN+rVV10, on oxidised W the inhibitor doesn't stay but may change the face, and on SiO₂ it reacts too slowly to stay. On SiO₂ the inhibitor would react in about 10^4.9 s, so a longer dose or a slightly lower barrier would leave some of it. By HSE06-D3(BJ), on oxidised W it stays but may not fill its layer.", "without the inhibitor": "By r²SCAN+rVV10, on oxidised W the precursor is taken up by reacting (O–H* + MoCl₅ → O–MoCl₄* + HCl), at about 10^1 s⁻¹, or at about 10^4 s⁻¹ if the product of another path (MoCl₅ → MoCl₄* + Cl*), which can fall back, is used up at once. On oxidised W that reaction may have an easier way than the one that is given, so the rate may be too low. On SiO₂ the precursor is taken up by reacting (O–H* + MoCl₅ → O–MoCl₄* + HCl), at about 10^2 s⁻¹. On SiO₂ that reaction may have an easier way than the one that is given, so the rate may be too low. Its calculated uptake is left undecided between the two by all 4 methods. It's over 1 s⁻¹ on both by r²SCAN+rVV10, optB88-vdW and HSE06-D3(BJ)."}}}